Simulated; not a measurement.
{"property": "formation energy and charge levels of a defect in a 2D semiconductor or insulator", "host": "monolayer MoS₂ (2H)", "formula": "MoS2", "defect": "the atoms of OH₂ on a site of S", "symbol": "OH₂_S", "series": ["Groups on a site of S, in monolayer MoS₂, with what is put in changing", "Monolayers with OH₂ on the site of an anion, with the host changing"], "method": "Plane-wave PAW DFT in our DFT code, on a free-standing monolayer that repeats only in its plane, with no symmetry and no vibrations. r²SCAN+rVV10 made 96 rough relaxations in a cell of 48 sites at one k-point, from different sites, remade bonds, random moves and net spins, and from the lowest neutral shapes among 120 relaxations in the learned potential PET-MAD and in another. r²SCAN+rVV10 relaxed the lowest few at each charge in the main cell of 108 sites at Γ, and HSE06, which has no dispersion here, relaxed the lowest few of those, and each charge's shape at the next. r²SCAN+rVV10 also tried HSE06's lowest. rev-vdW-DF2 relaxed only r²SCAN+rVV10's lowest, or failing that HSE06's. Each of these three functionals has its own lattice, which is held. Forces were brought under 0.025 eV/Å. The charges from −2 to +2 were tried. The screened hybrid is a single point on HSE06's structure. It is r²SCAN with a share of exact exchange that follows the sheet's calculated screening, from 6% at short range to 100% at long range. Spin–orbit coupling is only in the values that name it, which are single points with any moment along the normal. Each listed charge's lowest state in the main cell was tested by our DFT code's search for lower electronic states. A charged cell is corrected to a lone defect by our own form of the dielectric-slab correction (after Komsa and others, Phys. Rev. X 4, 031044), with r²SCAN+rVV10's static polarisabilities and the far atoms' potentials.", "lab_check_and_known_error": "This kind missed its lab check for levels, sites and ionisation energies, and passed it for the type of doping. The levels were measured by tunnelling in Mo and W dichalcogenides on substrates, while these sheets are free, and are themselves uncertain by 0.1 to 0.35 eV. With spin–orbit shifts added, HSE06's one-electron levels missed 21 measured depths by 0.30 eV on average (14% of the gap, against a mark of 10%), mostly by being shallower, and ordered 87% of clearly different pairs rightly. Its charge transition levels missed 12 by 0.29 eV (15%), the screened hybrid's by 0.27 (14%), and both ordered only 55% rightly. HSE06 had the measured type of doping in 24 of 26 cases, and the site, shape or spin in 10 of 14, some of them measured on thicker crystals, and two hosts' ionisation energies missed by 3% on average. Before doubtful measurements were set aside those were 25 of 29, 10 of 15 and, for three hosts, 6%. No formation energy was checked against a measurement. In r²SCAN+rVV10, and mostly in Mo and W dichalcogenides, a cell about twice as large moved formation energies and levels by 0.02 eV on average (under 1% of the mean energy or gap), though a shallow carrier's can move by 0.2. In that functional VASP repeated 49 formation energies to 0.02 eV on average (0.7% of their mean size), and 99 levels to under 0.01 eV (0.3% of the gap). In 59 cases from across this kind, a search with three times the starts found an HSE06 state that was over 0.1 eV lower (4% of a typical gap) at 10 of 195 charges, by up to 0.85 eV, though at none in a Mo or W dichalcogenide.", "definitions": "A defect counts as named while its guests stay near their sites and no other atom leaves its own by most of a bond. Other defects of the same atoms, such as swaps, weren't searched in full. Charge transition levels are thermodynamic, between the lowest shapes and spins found at each charge, and include the weakly screened energy of charging a sheet in vacuum. Of the band gaps, only the screened hybrid's and G₀W₀'s have that energy too, so a level just beyond another method's edge (a negative depth) can be inside a free sheet's gap. The screened hybrid's depths can be a few tenths of an eV too large, as its gap is mostly wider than G₀W₀'s and lacks spin–orbit coupling. A substrate or a dielectric would narrow the gap, and make donors and acceptors shallower. A carrier spreads over the cell if its mean weight on the outer half of the atoms is over 60% of that on all. A charge that is only such a carrier isn't counted, and a method that doesn't hold a charge has no value for its levels. A defect that is positive at mid-gap acts as a donor, and one that is negative as an acceptor, while a neutral one may still be a deep trap. There two charges are given where a level lies within 0.1 eV, and a neutral defect's spread carrier counts as given up. The screening length is 2π times the in-plane polarisability. One-electron levels are Kohn–Sham eigenvalues above that method's valence band, aligned by the far atoms with no charge correction. They're among the ten bands on either side of the last filled one, less those that spread over the cell. Without spin or spin–orbit coupling each holds two electrons. HSE06's solid reservoirs have r²SCAN+rVV10's cells, which are scaled to its own minimum unless they hold layers, chains or molecules. In a limit that is rich in one of the host's elements, the monolayer sets the other's, and no further compound is considered. A method in which the monolayer is unstable against its elements has no such limits. Heights count from the bent sheet, and nearest atoms are in Å from the defect's middle, with z along the normal. Moments are Hirshfeld's. A small v is a vacancy.", "notes": ["In HSE06 and r²SCAN+rVV10 neutral OH₂_S is metastable, since the same atoms are lower as another defect, which is described at the end. No barrier between them was calculated, and no other neutral value is of that form.", "OH₂_S(+1) is counted, in r²SCAN+rVV10 and the runs that start from it, with another shape. There: One O lies 0.40 Å inwards from a site of S, with 1 H at 0.97 Å and 3 Mo at 2.16 Å. One H lies 1.07 Å beyond the sheet's outer plane of atoms, leaning from its nearest atom, with 1 S at 1.39 Å. One H lies 0.57 Å outwards and 0.07 Å sideways from a site of S, with 1 O at 0.97 Å.", "In HSE06 the level to the charge -2 lies well inside the conduction band, and isn't listed.", "In the screened hybrid the charge -1 is stable over less than 0.15 eV, which is within the method's error."], "host_values": {"lattice_constants_Å": {"HSE06": [3.15], "r²SCAN+rVV10": [3.172], "rev-vdW-DF2": [3.17]}, "bonds_in_HSE06_Å": {"Mo–S": [2.39]}, "band_gap_eV": {"HSE06": 2.22, "screened hybrid": 2.75, "r²SCAN+rVV10": 1.77, "rev-vdW-DF2": 1.73, "r²SCAN+rVV10 with spin–orbit coupling": 1.73, "G₀W₀ from r²SCAN, on HSE06's structure": 2.49}, "valence_band_from_the_vacuum_eV": {"HSE06": -6.38, "screened hybrid": -6.66, "r²SCAN+rVV10": -6.16, "rev-vdW-DF2": -6.16, "r²SCAN+rVV10 with spin–orbit coupling": -6.12}, "static_screening_length_in_r²SCAN+rVV10_Å": 42.2, "formation_energy_eV_per_formula_unit": {"HSE06": -2.92, "r²SCAN+rVV10": -2.78, "rev-vdW-DF2": -2.68}}, "formation_energy_when_neutral_eV": {"caution": "Some of these results are doubtful; see the notes after them.", "from O₂ gas, H₂ gas and α-S": {"HSE06": 0.69, "r²SCAN+rVV10": 0.4, "rev-vdW-DF2": 0.45}, "on the two limits": "They are lower bounds, since a guest's own compounds with the host's elements may form first, which can raise them by several eV.", "Mo-rich, with O from O₂ gas and H from H₂ gas": {"HSE06": -0.77, "r²SCAN+rVV10": -0.98, "rev-vdW-DF2": -0.89}, "S-rich, with O from O₂ gas and H from H₂ gas": {"HSE06": 0.69, "r²SCAN+rVV10": 0.4, "rev-vdW-DF2": 0.45}, "notes_on_the_results": {"caution": ["At the charge 0 the same atoms were 1.7 eV lower as another defect, in HSE06, which isn't counted."]}}, "charge_with_the_Fermi_level_at_mid_gap": {"HSE06": "0", "screened hybrid": "0", "r²SCAN+rVV10": "0", "rev-vdW-DF2": "0"}, "charges_stable_within_the_gap": {"HSE06": [2, 1, 0], "screened hybrid": [2, 1, 0, -1]}, "charge_transition_levels": [{"transition": "(+2/+1)", "caution": "Some of these results are doubtful; see the notes after them.", "from_the_vacuum_eV": {"HSE06": -5.97, "screened hybrid": -5.93, "r²SCAN+rVV10": -6.0, "rev-vdW-DF2": -6.05, "r²SCAN+rVV10 with spin–orbit coupling": -6.0}, "above_the_valence_band_eV": {"HSE06": 0.41, "screened hybrid": 0.73, "r²SCAN+rVV10": 0.16, "rev-vdW-DF2": 0.11, "r²SCAN+rVV10 with spin–orbit coupling": 0.13}, "below_the_conduction_band_eV": {"HSE06": 1.82, "screened hybrid": 2.03, "r²SCAN+rVV10": 1.61, "rev-vdW-DF2": 1.62, "r²SCAN+rVV10 with spin–orbit coupling": 1.6}, "notes_on_the_results": {"caution": ["In HSE06 at the charge +2 the group has parted, so this level includes breaking its bond. At the charge +1, r²SCAN+rVV10 has another shape or spin than HSE06, and rev-vdW-DF2 starts from that. In that shape the group has parted. At the charge +1 the same atoms were 0.2 eV lower as another defect, in HSE06, which isn't counted."]}}, {"transition": "(+1/0)", "caution": "Some of these results are doubtful; see the notes after them.", "from_the_vacuum_eV": {"HSE06": -5.65, "screened hybrid": -5.66, "r²SCAN+rVV10": -5.69, "rev-vdW-DF2": -5.84, "r²SCAN+rVV10 with spin–orbit coupling": -5.69}, "above_the_valence_band_eV": {"HSE06": 0.73, "screened hybrid": 1.0, "r²SCAN+rVV10": 0.47, "rev-vdW-DF2": 0.32, "r²SCAN+rVV10 with spin–orbit coupling": 0.44}, "below_the_conduction_band_eV": {"HSE06": 1.49, "screened hybrid": 1.76, "r²SCAN+rVV10": 1.3, "rev-vdW-DF2": 1.4, "r²SCAN+rVV10 with spin–orbit coupling": 1.29}, "notes_on_the_results": {"caution": ["In HSE06 at the charge 0 the group has parted, so this level includes breaking its bond. At the charge +1, r²SCAN+rVV10 has another shape or spin than HSE06, and rev-vdW-DF2 starts from that. In that shape the group has parted. At the charge +1 the same atoms were 0.2 eV lower as another defect, in HSE06, which isn't counted. At the charge 0 the same atoms were 1.7 eV lower as another defect, in HSE06, which isn't counted."]}}, {"transition": "(0/-1)", "caution": "Some of these results are doubtful; see the notes after them.", "from_the_vacuum_eV": {"HSE06": -3.91, "screened hybrid": -3.92, "rev-vdW-DF2": -4.08}, "above_the_valence_band_eV": {"HSE06": 2.47, "screened hybrid": 2.74, "rev-vdW-DF2": 2.08}, "below_the_conduction_band_eV": {"HSE06": -0.25, "screened hybrid": 0.01, "rev-vdW-DF2": -0.35}, "notes_on_the_results": {"caution": ["At the charge 0 the same atoms were 1.7 eV lower as another defect, in HSE06, which isn't counted. At the charge -1 the same atoms were 0.7 eV lower as another defect, in r²SCAN+rVV10's rough search, which isn't counted."]}}], "agreement_of_the_methods": "HSE06, r²SCAN+rVV10 and rev-vdW-DF2 agree on the sign of the formation energy from the elements, and span 0.29 eV, or 42% of the largest. HSE06, screened hybrid, r²SCAN+rVV10 and rev-vdW-DF2 agree on its charge at mid-gap. From the vacuum, the 4 functionals' (+2/+1) levels span 0.12 eV, or 5% of HSE06's gap. From the vacuum, the 4 functionals' (+1/0) levels span 0.19 eV, or 9% of HSE06's gap. From the vacuum, the 3 functionals' (0/-1) levels span 0.17 eV, or 8% of HSE06's gap.", "states": [{"charge": 2, "method": "HSE06", "net_spin_μB": 0, "structure": "One O lies 0.39 Å inwards and 0.05 Å sideways from a site of S, with 1 H at 0.96 Å and 3 Mo at 2.14 (×2) and 2.16 Å. One H lies 1.27 Å beyond the sheet's outer plane of atoms, in line with a site of S along the normal, with 1 S at 1.35 Å. One H lies 0.57 Å outwards and 0.10 Å sideways from a site of S, with 1 O at 0.96 Å.", "Bader_charges_e": ["O -1.22", "H +0.12", "H +0.64"], "one_electron_levels_in_the_gap_eV": {"HSE06": ["1.92: empty, 75% on Mo, 21% on S", "2.00: empty, 76% on Mo, 21% on S", "2.11: empty, 64% on Mo, 27% on S, 6% on H", "2.18: empty, 58% on Mo, 35% on S, 5% on H"], "r²SCAN+rVV10 with spin–orbit coupling": ["1.40 (×2): empty", "1.46 (×2): empty", "1.55 (×2): empty", "1.62 (×2): empty", "1.71 (×2): empty"]}, "charge_correction_eV": 3.18, "nearest_atoms": ["O -1.05 0.00 1.14", "H 2.15 -0.01 2.81", "H -1.10 0.01 2.10", "S 2.14 0.00 1.46", "Mo -2.58 0.90 -0.05", "Mo 0.51 0.92 -0.01", "Mo -1.01 -1.81 -0.04", "S -1.01 0.00 -1.60", "S -4.13 0.00 1.52", "S -2.58 2.69 1.53", "S 0.53 -2.72 1.54", "S -2.57 -2.70 1.52", "S 0.54 2.72 1.55", "Mo 2.13 -1.86 0.01", "Mo 3.77 0.93 0.02", "S 3.73 -2.75 1.55", "S 5.33 -0.01 1.56", "S 3.74 2.75 1.57"], "next_states_found": [{"higher_by_eV": {"HSE06": 1.04}, "net_spin_μB": 0, "structure": "One O lies 0.14 Å outwards and 0.24 Å sideways from a site of S, with 2 H at 0.98 Å and 2 Mo at 2.40 Å. From it, that site's other neighbours are 1 Mo at 2.77 Å. One H lies 0.68 Å outwards and 0.58 Å sideways from a site of S, with 1 O at 0.98 Å. One H lies 0.78 Å outwards and 0.98 Å sideways from a site of S, with 1 O at 0.98 Å."}]}, {"charge": 1, "method": "HSE06", "net_spin_μB": 1, "structure": "One O lies 0.16 Å outwards and 0.33 Å sideways from a site of S, with 2 H at 0.97 Å and 2 Mo at 2.36 Å. From it, that site's other neighbours are 1 Mo at 2.93 Å. One H lies 0.50 Å outwards and 0.59 Å sideways from a site of S, with 1 O at 0.98 Å. One H lies 0.91 Å outwards and 0.94 Å sideways from a site of S, with 1 O at 0.97 Å.", "largest_moments_μB": ["Mo 0.76"], "Bader_charges_e": ["O -1.25", "H +0.64", "H +0.64"], "one_electron_levels_in_the_gap_eV": {"HSE06": ["0.03: up, filled, 63% on Mo, 32% on S", "1.91: up, empty, 62% on Mo, 28% on S, 5% on H, 5% on O", "1.97: up, empty, 70% on Mo, 26% on S", "1.56: down, empty, 59% on Mo, 27% on S, 9% on H, 5% on O", "1.99: down, empty, 72% on Mo, 24% on S", "2.11: down, empty, 67% on Mo, 29% on S"], "r²SCAN+rVV10 with spin–orbit coupling": ["0.55: filled", "1.33: empty", "1.58 (×2): empty"]}, "charge_correction_eV": 0.82, "nearest_atoms": ["O -0.09 -0.05 1.71", "H 0.71 0.40 2.04", "H -0.62 -0.35 2.47", "Mo 0.19 -1.71 0.06", "Mo -1.38 1.03 0.06", "S -2.98 0.12 1.58", "Mo 1.87 1.08 -0.16", "S -1.39 -2.64 1.58", "S 3.32 0.14 1.50", "S 1.78 2.81 1.50", "S 0.19 0.11 -1.47", "S 1.79 -2.60 1.57", "S -1.36 2.85 1.57", "Mo -2.94 -1.70 0.02"], "next_states_found": [{"higher_by_eV": {"HSE06": 0.04}, "net_spin_μB": 1, "structure": "One O lies 0.40 Å inwards from a site of S, with 1 H at 0.96 Å and 3 Mo at 2.14 Å. One H lies 1.08 Å beyond the sheet's outer plane of atoms, leaning from its nearest atom, with 1 S at 1.38 Å. One H lies 0.57 Å outwards and 0.09 Å sideways from a site of S, with 1 O at 0.96 Å."}, {"higher_by_eV": {"HSE06": 0.92}, "net_spin_μB": 1, "structure": "One O lies 0.09 Å inwards and 0.55 Å sideways from a site of S, with 1 H at 0.96 Å and 2 Mo at 2.11 and 2.15 Å. From it, that site's other neighbours are 1 Mo at 3.06 Å. One H lies 0.34 Å inwards and 1.14 Å sideways from a site of S, with 1 Mo at 1.64 Å. One H lies 0.74 Å outwards and 1.03 Å sideways from a site of S, with 1 O at 0.96 Å."}]}, {"charge": 0, "method": "HSE06", "net_spin_μB": 0, "structure": "One O lies 0.57 Å sideways from a site of S, with 1 H at 0.96 Å and 2 Mo at 2.15 Å. From it, that site's other neighbours are 1 Mo at 3.07 Å. One H lies 0.34 Å inwards and 1.07 Å sideways from a site of S, with 1 Mo at 1.63 Å. One H lies 0.73 Å outwards and 1.16 Å sideways from a site of S, with 1 O at 0.96 Å.", "Bader_charges_e": ["O -1.17", "H -0.05", "H +0.58"], "one_electron_levels_in_the_gap_eV": {"HSE06": [], "r²SCAN+rVV10 with spin–orbit coupling": []}, "nearest_atoms": ["O -0.30 -0.17 1.56", "H 1.11 0.64 1.22", "H -0.81 -0.47 2.32", "Mo 1.93 1.11 -0.12", "Mo 0.12 -1.71 0.12", "Mo -1.42 0.96 0.12", "S 3.38 0.16 1.50", "S 1.83 2.85 1.50", "S -3.06 0.08 1.60", "S -1.46 -2.69 1.60", "S 0.20 0.11 -1.41", "S -1.35 2.81 1.61", "S 1.76 -2.58 1.61", "Mo -2.99 -1.73 0.03", "Mo 0.20 3.73 0.02", "Mo 3.33 -1.69 0.02"], "next_states_found": [{"higher_by_eV": {"HSE06": 0.11}, "net_spin_μB": 0, "structure": "One O lies 0.34 Å outwards and 0.41 Å sideways from a site of S, with 2 H at 0.97 Å and 2 Mo at 2.44 Å. From it, that site's other neighbours are 1 Mo at 3.06 Å. One H lies 0.50 Å outwards and 0.56 Å sideways from a site of S, with 1 O at 0.98 Å. One H lies 1.17 Å outwards and 0.91 Å sideways from a site of S, with 1 O at 0.97 Å."}, {"higher_by_eV": {"HSE06": 0.12}, "net_spin_μB": 2, "structure": "One O lies 0.44 Å outwards and 0.34 Å sideways from a site of S, with 2 H at 0.97 Å and 1 Mo at 2.38 Å. From it, that site's other neighbours are 2 Mo at 2.96 Å. One H lies 0.93 Å outwards and 0.90 Å sideways from a site of S, with 1 O at 0.97 Å. One H lies 1.06 Å outwards and 0.92 Å sideways from a site of S, with 1 O at 0.97 Å."}]}, {"charge": -1, "method": "HSE06", "net_spin_μB": 1, "structure": "One O lies 0.08 Å outwards and 0.57 Å sideways from a site of S, with 1 H at 0.97 Å and 2 Mo at 2.16 Å. From it, that site's other neighbours are 1 Mo at 3.14 Å. One H lies 0.40 Å inwards and 1.01 Å sideways from a site of S, with 1 Mo at 1.63 Å. One H lies 0.81 Å outwards and 1.20 Å sideways from a site of S, with 1 O at 0.97 Å.", "largest_moments_μB": ["Mo 0.60", "Mo 0.12", "Mo 0.07", "Mo 0.05"], "Bader_charges_e": ["O -1.17", "H -0.07", "H +0.57"], "one_electron_levels_in_the_gap_eV": {"HSE06": ["1.57: up, filled, 66% on Mo, 30% on S", "0.27: down, filled, 66% on Mo, 33% on S"]}, "charge_correction_eV": 0.73, "nearest_atoms": ["O -0.30 -0.11 1.67", "H 1.14 0.55 1.15", "H -0.84 -0.44 2.40", "Mo 1.96 1.09 -0.15", "Mo 0.17 -1.55 0.14", "Mo -1.36 0.96 0.12", "S 3.41 0.15 1.48", "S -3.02 0.07 1.60", "S 1.87 2.82 1.48", "S -1.39 -2.69 1.60", "S 0.23 0.16 -1.48", "S 1.78 -2.57 1.60", "S -1.31 2.82 1.61", "Mo 3.38 -1.70 0.00", "Mo -2.95 -1.74 0.04", "Mo 0.24 3.73 0.02", "S 3.46 0.04 -1.65"]}], "lowest_neutral_shapes_of_the_search": [{"method": "r²SCAN+rVV10, roughly, in the small cell", "above_the_lowest_eV": 0.0, "net_spin_μB": 0, "structure": "One O lies 0.57 Å sideways from a site of S, with 1 H at 0.97 Å and 2 Mo at 2.17 Å. From it, that site's other neighbours are 1 Mo at 3.08 Å. One H lies 0.35 Å inwards and 1.06 Å sideways from a site of S, with 1 Mo at 1.64 Å. One H lies 0.73 Å outwards and 1.17 Å sideways from a site of S, with 1 O at 0.97 Å."}, {"method": "r²SCAN+rVV10, roughly, in the small cell", "above_the_lowest_eV": 0.09, "net_spin_μB": 0, "structure": "One O lies 0.72 Å outwards and 0.53 Å sideways from a site of S, with 2 H at 0.97 Å and 1 Mo at 2.47 Å. From it, that site's other neighbours are 2 Mo at 3.13 and 3.25 Å. One H lies 0.73 Å outwards and 0.51 Å sideways from a site of S, with 1 O at 0.97 Å. One H lies 1.44 Å outwards and 1.09 Å sideways from a site of S, with 1 O at 0.97 Å."}, {"method": "r²SCAN+rVV10, roughly, in the small cell", "above_the_lowest_eV": 0.13, "net_spin_μB": 0, "structure": "One O lies 0.32 Å outwards and 0.41 Å sideways from a site of S, with 2 H at 0.98 Å and 2 Mo at 2.44 Å. From it, that site's other neighbours are 1 Mo at 3.07 Å. One H lies 0.52 Å outwards and 0.56 Å sideways from a site of S, with 1 O at 0.98 Å. One H lies 1.15 Å outwards and 0.93 Å sideways from a site of S, with 1 O at 0.98 Å."}, {"method": "r²SCAN+rVV10, roughly, in the small cell", "above_the_lowest_eV": 0.22, "net_spin_μB": 0, "structure": "One O lies 0.75 Å sideways from a site of S, with 1 H at 0.96 Å and 2 Mo at 2.15 Å. From it, that site's other neighbours are 1 Mo at 3.26 Å. One H lies 0.43 Å inwards and 1.02 Å sideways from a site of S, with 1 Mo at 1.61 Å. One H lies 0.71 Å outwards and 0.09 Å sideways from a site of S, with 1 O at 0.96 Å."}], "the_same_neutral_atoms_as_another_defect": {"lower_by_eV": {"HSE06": 1.72, "r²SCAN+rVV10": 1.82}, "method": "HSE06", "net_spin_μB": 0, "structure": "One O lies 0.52 Å inwards from a site of S, with 3 Mo at 2.04 Å. One H lies 2.94 Å beyond the sheet's outer plane of atoms, in line with a site of S along the normal, with 1 H at 0.75 Å. One H lies 2.20 Å outwards and 0.05 Å sideways from a site of S, with 1 H at 0.75 Å. No covalent bond's length joins the H₂ to the sheet."}, "run_times": ["r²SCAN+rVV10 single point in our DFT code (48 atoms): 16 s on 4 vCPUs (AMD EPYC).", "r²SCAN+rVV10 rough relaxations of the search, up to eight in turn, in our DFT code, 18 runs (50 atoms): 58 to 1,235 s each on 4 vCPUs (AMD EPYC 9755).", "relaxations with a learned potential, and not DFT (50 atoms): 4 s on one shared H100.", "relaxations with the learned potential PET-MAD, and not DFT (50 atoms): 205 s on 16 vCPUs (AMD EPYC).", "r²SCAN+rVV10 single point in our DFT code, 6 runs (108 to 110 atoms): 28 to 174 s each on 16 vCPUs (AMD EPYC, AMD EPYC 9755, Intel Xeon Platinum 8375C).", "r²SCAN+rVV10 relaxation in our DFT code, 18 runs (110 atoms): 87 to 850 s each on 16 vCPUs (AMD EPYC 9755, Intel Xeon 6975P-C).", "HSE06 single point in our DFT code (108 atoms): 13 s on one H200.", "HSE06 relaxation in our DFT code, 16 runs (110 atoms): 12 to 69 s each on one H100.", "r²SCAN+rVV10 search for a lower electronic state in our DFT code, 6 runs (110 atoms): 325 to 717 s each on 16 vCPUs (AMD EPYC 9755, Intel Xeon 6975P-C, Intel Xeon Platinum 8488C).", "HSE06 search for a lower electronic state in our DFT code, 7 runs (110 atoms): 37 to 103 s each on one H100.", "screened hybrid single point in our DFT code (108 atoms): 24 s on one H200.", "screened hybrid single point with a search for a lower electronic state in our DFT code, 5 runs (110 atoms): 40 to 109 s each on one H100.", "rev-vdW-DF2 single point in our DFT code (108 atoms): 30 s on 16 vCPUs (AMD EPYC).", "rev-vdW-DF2 relaxation with a search for a lower electronic state in our DFT code, 5 runs (110 atoms): 91 to 405 s each on 16 vCPUs (AMD EPYC 9755).", "r²SCAN+rVV10 spin–orbit single point in our DFT code (108 atoms): 11 s on one H200.", "r²SCAN+rVV10 spin–orbit single point with a search for a lower electronic state in our DFT code, 4 runs (110 atoms): 17 to 39 s each on one H100."]}